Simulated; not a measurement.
{"material": "amorphous SiO₂/largely crystalline HfO₂ with an oxide layer of 75% Nb and 25% Ca", "family": "dipole layers between amorphous silica and largely crystalline hafnia", "design": {"dopant": "Ca", "codopant": "Nb", "share": 75}, "added_cations_1e14_per_cm2": {"Ca": 1.81, "Nb": 5.44}, "method": "Learned potentials made this structure. NEP89 quenched the two films, and PET-MAD relaxed them, and then, with every mass set to 25 u, melted the middle of the stack at 5000 K, held it at 3200 K for 4.5 ps, cooled it to 1400 K in 9 ps and then to 100 K, and relaxed it. r²SCAN at 500 eV (PAW, Γ point, dipole correction) then relaxed it for up to 12 steps, towards 0.12 eV/Å. Atoms tagged 0 stayed where the potentials put them, and those tagged 2 moved as one body. The undoped stacks' and crystalline oxides' values were calculated beforehand in the DFT code, with the same PAW files. A threshold shift is the vacuum step of a blank, which is the same stack with a layer of HfO₂, less this stack's.", "check_against_measurements": "This method missed its check: for six elements, differences between mean shifts were 0.32 V off, where 0.25 was allowed and predicting no change gives 0.44. That supports a large change's direction, and not its size. The other quantities are unchecked. No measured shift was compared for Ca. No measured shift was compared for Nb.", "limits": "There is no silicon channel, gate metal or fixed charge, and the layer was put at the interface by hand. The potentials have no explicit long-range electrostatics. PET-MAD's energies favour large dipoles more than r²SCAN's do, so it probably exaggerates differences between layers. The slab's free faces can set its gap. The melt's height is fixed by an assumed volume for each oxide, which the added thickness mostly repeats.", "note": "This is one small glass. Its step scatters from glass to glass by 0.6 to 1.2 V, depending on the layer, so only the mean of many is a prediction. A state's shares are as the DFT code divides it among the atoms, and another division would give other shares.", "zero_of_the_shifts": "The blank only adds HfO₂ to HfO₂, which should shift nothing, yet its vacuum step lies 0.26 ± 0.05 V from that of the stack with no layer, for an unknown cause. So the zero of these shifts is unsure by about that much, and those from the blank were mostly more negative than the measured ones.", "threshold_shift_of_all_cells_V": {"mean": -0.289, "standard_error": 0.073, "cells": 126, "mean_from_the_stack_with_no_layer": -0.029}, "r2SCAN": {"vacuum_step_hafnia_less_silica_eV": -0.102, "slab_gap_eV": 3.409, "highest_filled_state_shares": {"Si": 0.0, "O": 0.95, "Hf": 0.04, "Ca": 0.0, "Nb": 0.0}, "lowest_empty_state_shares": {"Si": 0.01, "O": 0.33, "Hf": 0.03, "Ca": 0.02, "Nb": 0.61}, "threshold_shift_V": -1.426, "largest_force_left_eV_per_angstrom": 0.363, "dopants": {"Ca": {"effective_coordination_number": 6.04, "oxygen_bond_angstrom": 2.359, "share_of_its_oxygens_on_Si": 0.23, "share_of_its_oxygens_on_Hf": 0.46}, "Nb": {"effective_coordination_number": 4.94, "oxygen_bond_angstrom": 1.938, "share_of_its_oxygens_on_Si": 0.32, "share_of_its_oxygens_on_Hf": 0.57}}, "Si_O_Si_bridges": 42, "oxygens_on_one_Si": 12, "O_O_bonds": 0}, "structure_from_the_learned_potentials": {"cell_angstrom": [10.5, 10.5, 29.0], "elements": "Si O O O O O O O O O Si O Si O O Si Si Si O O O O Si O O O O O Si O O Si O O O Si Si O O O O O O O O Si O Si O O Si Si Si O Si Si Si Si O O Si O O Si O O O Si O O Si O O O Hf Hf Hf O O Hf Hf O O O O Hf O O O Hf O O Hf O O O Hf O O Hf Hf Hf O Hf O O O O Hf O Hf O O O Hf Hf O O O O Hf O Hf O Hf O O O O Hf O O O O O O O Hf O O O O Hf Hf O Ca Nb Nb O Nb O O Nb O O O O O Nb O O O O O O Ca Nb O O", "tags": "1011111110001011000010010010010011111100010010001011111110001100110001112112111111112222111212121212212112212222211121222121221212221121112112221111111111111111111111111", "positions_angstrom": [[9.992, 5.526, 15.048], [1.604, 3.578, 8.423], [9.117, 1.53, 9.469], [0.724, 2.509, 10.648], [7.888, 5.39, 11.933], [7.986, 9.736, 9.73], [7.235, 9.971, 12.427], [3.526, 6.646, 10.23], [5.426, 9.5, 10.526], [5.848, 6.997, 8.786], [1.526, 3.075, 6.89], [8.261, 9.441, 5.158], [10.115, 0.227, 13.435], [1.726, 1.472, 6.824], [9.616, 7.467, 11.579], [9.46, 8.139, 16.422], [8.939, 3.014, 5.805], [4.393, 4.19, 6.832], [9.164, 0.213, 7.282], [5.529, 4.785, 5.773], [4.204, 1.246, 10.072], [5.599, 0.946, 5.987], [9.341, 0.075, 5.664], [0.171, 9.27, 16.454], [7.541, 5.536, 7.343], [2.897, 3.779, 6.226], [1.331, 4.452, 18.451], [0.413, 10.182, 5.402], [8.28, 0.438, 8.602], [10.105, 6.552, 16.376], [4.138, 5.215, 8.064], [7.196, 8.347, 5.791], [1.266, 5.171, 10.427], [7.005, 7.741, 11.291], [0.573, 10.368, 9.931], [10.309, 1.186, 10.511], [1.503, 9.251, 9.244], [1.697, 7.278, 12.052], [1.435, 9.415, 7.642], [3.192, 10.084, 5.754], [8.231, 4.339, 5.101], [9.756, 0.793, 11.96], [5.116, 2.912, 7.527], [6.744, 0.899, 8.317], [8.417, 6.588, 9.493], [7.1, 5.345, 5.783], [7.702, 2.66, 6.828], [7.386, 6.855, 8.287], [2.968, 9.433, 9.939], [7.171, 6.848, 5.103], [1.7, 3.642, 10.037], [4.772, 5.927, 9.366], [4.158, 2.281, 11.332], [0.718, 1.245, 14.065], [4.329, 10.24, 9.577], [8.265, 6.728, 11.099], [7.005, 9.346, 10.979], [1.708, 10.411, 6.386], [7.702, 8.119, 7.32], [9.097, 1.572, 5.013], [0.215, 7.667, 12.746], [0.586, 4.378, 14.829], [4.488, 10.1, 7.983], [6.295, 1.896, 7.125], [1.147, 7.693, 9.531], [6.039, 0.74, 14.536], [5.653, 8.899, 5.808], [4.717, 10.113, 6.374], [10.487, 3.394, 6.316], [3.15, 3.433, 10.721], [1.889, 6.648, 10.524], [3.99, 6.663, 16.316], [4.777, 6.093, 23.987], [3.685, 6.232, 19.801], [4.585, 2.175, 14.638], [6.216, 9.596, 22.46], [0.0, 2.721, 18.641], [6.169, 8.007, 18.506], [2.963, 8.88, 14.809], [7.981, 0.875, 19.896], [2.59, 7.843, 19.932], [5.913, 9.45, 16.416], [6.509, 2.651, 20.246], [6.563, 6.039, 20.303], [2.335, 6.095, 23.936], [0.965, 2.595, 22.455], [10.028, 9.595, 23.987], [5.101, 0.846, 22.169], [6.814, 4.145, 18.039], [5.279, 2.617, 18.554], [6.47, 9.715, 20.28], [10.35, 7.845, 22.172], [2.155, 10.044, 16.34], [5.102, 7.844, 22.174], [6.13, 3.719, 14.095], [10.351, 4.346, 22.171], [10.48, 9.605, 18.753], [2.335, 2.595, 23.928], [3.635, 9.104, 17.292], [8.881, 4.343, 23.564], [6.218, 2.595, 22.465], [7.885, 4.401, 19.809], [10.028, 6.094, 23.987], [7.668, 7.855, 19.859], [3.77, 1.694, 12.77], [5.101, 4.344, 22.173], [2.377, 0.842, 21.973], [0.766, 2.419, 16.733], [0.966, 6.096, 22.461], [2.335, 9.598, 23.934], [3.629, 4.342, 23.561], [7.586, 2.597, 23.943], [7.629, 4.34, 21.98], [6.683, 0.779, 18.313], [2.791, 4.358, 19.827], [0.079, 6.042, 18.656], [7.629, 0.85, 21.98], [1.275, 2.444, 20.193], [7.628, 7.844, 21.979], [4.776, 9.594, 23.984], [3.629, 0.843, 23.558], [9.016, 2.677, 20.129], [6.215, 6.093, 22.463], [3.81, 2.534, 20.16], [3.63, 7.843, 23.562], [7.586, 9.598, 23.934], [3.865, 9.457, 19.829], [2.379, 4.346, 21.974], [1.259, 9.633, 20.38], [8.88, 7.844, 23.563], [10.029, 2.593, 23.984], [10.35, 0.844, 22.169], [8.614, 4.691, 15.22], [1.195, 6.108, 20.383], [4.776, 2.592, 23.987], [4.197, 0.908, 18.297], [2.974, 1.163, 15.555], [2.769, 0.796, 19.851], [7.586, 6.096, 23.936], [8.986, 9.527, 20.14], [9.014, 6.246, 19.901], [2.378, 7.844, 21.978], [0.966, 9.595, 22.459], [8.881, 0.844, 23.563], [5.644, 5.063, 10.361], [5.229, 5.991, 18.169], [6.854, 4.249, 15.922], [1.487, 2.706, 15.099], [9.518, 0.885, 18.447], [5.414, 9.802, 18.39], [8.798, 0.22, 14.351], [5.548, 2.769, 16.384], [4.507, 8.209, 15.662], [6.29, 5.872, 16.026], [0.243, 9.201, 13.26], [4.912, 5.83, 12.791], [4.057, 4.132, 18.289], [3.104, 3.552, 14.808], [6.104, 4.64, 12.241], [9.029, 8.128, 18.015], [1.184, 7.821, 18.468], [5.64, 2.892, 11.591], [9.365, 4.366, 18.28], [1.614, 0.324, 18.185], [8.289, 8.387, 15.378], [4.328, 7.908, 12.259], [7.079, 9.77, 14.418], [10.276, 6.615, 13.877], [5.687, 8.392, 14.029]]}, "structure_after_r2SCAN": {"cell_angstrom": [10.5, 10.5, 29.0], "elements": "Si O O O O O O O O O Si O Si O O Si Si Si O O O O Si O O O O O Si O O Si O O O Si Si O O O O O O O O Si O Si O O Si Si Si O Si Si Si Si O O Si O O Si O O O Si O O Si O O O Hf Hf Hf O O Hf Hf O O O O Hf O O O Hf O O Hf O O O Hf O O Hf Hf Hf O Hf O O O O Hf O Hf O O O Hf Hf O O O O Hf O Hf O Hf O O O O Hf O O O O O O O Hf O O O O Hf Hf O Ca Nb Nb O Nb O O Nb O O O O O Nb O O O O O O Ca Nb O O", "tags": "1011111110001011000010010010010011111100010010001011111110001100110001112112111111112222111212121212212112212222211121222121221212221121112112221111111111111111111111111", "positions_angstrom": [[10.365, 5.379, 14.762], [1.604, 3.578, 8.423], [9.088, 1.481, 9.56], [0.685, 2.574, 10.611], [7.95, 5.428, 11.843], [8.01, 9.662, 9.606], [7.585, 9.948, 12.286], [3.58, 6.626, 10.192], [5.491, 9.6, 10.551], [5.848, 6.997, 8.786], [1.526, 3.075, 6.89], [8.261, 9.441, 5.158], [10.361, 0.155, 13.512], [1.726, 1.472, 6.824], [9.679, 7.54, 11.427], [9.861, 8.038, 16.07], [8.939, 3.014, 5.805], [4.393, 4.19, 6.832], [9.164, 0.213, 7.282], [5.529, 4.785, 5.773], [4.24, 1.321, 10.089], [5.599, 0.946, 5.987], [9.341, 0.075, 5.664], [0.547, 9.186, 16.103], [7.541, 5.536, 7.343], [2.897, 3.779, 6.226], [1.746, 4.493, 18.111], [0.413, 10.182, 5.402], [8.28, 0.438, 8.602], [10.57, 6.462, 16.034], [4.138, 5.215, 8.064], [7.196, 8.347, 5.791], [1.234, 5.236, 10.364], [7.037, 7.729, 11.162], [0.606, 10.398, 9.92], [10.348, 1.196, 10.556], [1.55, 9.289, 9.244], [1.793, 7.32, 11.946], [1.435, 9.415, 7.642], [3.192, 10.084, 5.754], [8.231, 4.339, 5.101], [10.035, 0.877, 12.088], [5.116, 2.912, 7.527], [6.744, 0.899, 8.317], [8.475, 6.564, 9.42], [7.1, 5.345, 5.783], [7.702, 2.66, 6.828], [7.386, 6.855, 8.287], [3.012, 9.494, 9.953], [7.171, 6.848, 5.103], [1.651, 3.703, 10.019], [4.805, 5.889, 9.359], [3.958, 2.307, 11.371], [1.14, 0.823, 14.274], [4.379, 10.303, 9.589], [8.331, 6.761, 11.018], [7.089, 9.334, 10.916], [1.708, 10.411, 6.386], [7.702, 8.119, 7.32], [9.097, 1.572, 5.013], [0.289, 7.639, 12.591], [0.923, 4.238, 14.357], [4.488, 10.1, 7.983], [6.295, 1.896, 7.125], [1.23, 7.718, 9.463], [6.21, 0.708, 14.147], [5.653, 8.899, 5.808], [4.717, 10.113, 6.374], [10.487, 3.394, 6.316], [3.105, 3.515, 10.68], [1.958, 6.667, 10.448], [4.22, 6.673, 16.216], [5.227, 6.126, 23.615], [4.112, 6.248, 19.512], [5.036, 2.304, 14.236], [6.666, 9.629, 22.088], [0.439, 2.759, 18.259], [6.596, 8.048, 18.138], [3.373, 8.792, 14.432], [8.441, 0.908, 19.519], [3.006, 7.851, 19.57], [6.39, 9.463, 16.079], [6.956, 2.683, 19.88], [7.004, 6.069, 19.934], [2.785, 6.128, 23.564], [1.415, 2.628, 22.083], [10.478, 9.628, 23.615], [5.551, 0.879, 21.797], [7.215, 4.207, 17.718], [5.685, 2.646, 18.221], [6.897, 9.754, 19.903], [10.8, 7.878, 21.8], [2.51, 10.114, 15.816], [5.552, 7.877, 21.801], [6.535, 3.89, 13.881], [10.801, 4.379, 21.799], [10.924, 9.612, 18.336], [2.785, 2.628, 23.556], [4.059, 9.256, 16.851], [9.331, 4.376, 23.192], [6.668, 2.628, 22.093], [8.342, 4.423, 19.479], [10.478, 6.127, 23.614], [8.122, 7.868, 19.485], [3.364, 1.68, 12.706], [5.551, 4.376, 21.8], [2.827, 0.875, 21.601], [1.336, 2.532, 16.402], [1.416, 6.128, 22.089], [2.785, 9.631, 23.561], [4.079, 4.375, 23.189], [8.036, 2.63, 23.571], [8.079, 4.373, 21.608], [7.125, 0.812, 17.951], [3.209, 4.378, 19.471], [0.499, 6.074, 18.316], [8.079, 0.883, 21.608], [1.714, 2.449, 19.8], [8.078, 7.877, 21.607], [5.226, 9.627, 23.612], [4.079, 0.876, 23.186], [9.472, 2.699, 19.774], [6.665, 6.126, 22.09], [4.235, 2.552, 19.801], [4.08, 7.876, 23.19], [8.036, 9.631, 23.561], [4.298, 9.46, 19.428], [2.829, 4.379, 21.602], [1.696, 9.674, 19.984], [9.33, 7.877, 23.191], [10.479, 2.626, 23.612], [10.8, 0.877, 21.797], [8.983, 4.596, 15.034], [1.63, 6.147, 20.022], [5.226, 2.625, 23.615], [4.637, 0.939, 17.971], [3.497, 1.24, 15.282], [3.171, 0.811, 19.455], [8.036, 6.129, 23.563], [9.416, 9.548, 19.728], [9.456, 6.259, 19.588], [2.828, 7.877, 21.606], [1.416, 9.628, 22.087], [9.332, 0.877, 23.191], [5.651, 4.887, 10.267], [5.656, 6.027, 17.946], [7.213, 4.364, 15.711], [2.017, 2.666, 14.745], [9.967, 0.917, 18.064], [5.846, 9.849, 18.079], [9.007, 0.244, 14.377], [5.962, 2.814, 16.032], [4.869, 8.122, 15.483], [6.634, 6.018, 15.749], [0.351, 9.114, 13.191], [5.0, 5.989, 12.687], [4.489, 4.174, 17.952], [3.548, 3.68, 14.584], [6.142, 4.774, 12.17], [9.468, 8.036, 17.675], [1.622, 7.826, 18.103], [5.344, 2.917, 12.002], [9.78, 4.392, 17.93], [2.054, 0.307, 17.736], [8.67, 8.245, 15.048], [4.251, 8.126, 12.328], [7.322, 9.743, 14.301], [10.401, 6.443, 13.557], [5.991, 8.351, 13.815]]}, "run_times": ["melt and quench of 2 cells with the learned potential PET-MAD, 64 runs (169 atoms): 3,051 to 6,367 s each on 4 vCPUs (AMD EPYC).", "r²SCAN relaxation, 128 runs (169 atoms): 98 to 828 s each on 16 vCPUs (AMD EPYC, Intel Xeon).", "HSE06 single point, 3 runs (169 atoms): 492 to 898 s each on 16 vCPUs (AMD EPYC, Intel Xeon)."]}